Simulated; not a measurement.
{"formula": "C10H12CuN4O6", "space_group": "P-1", "property": "band gap", "method": {"name": "HSE06, without phonons or spin–orbit coupling", "program": "dft", "known_error": "In our tests on nine magnetic oxides of copper, HSE06's gap was always wider than the measured one, by 1.4 eV on average."}, "notes": ["Excitations within a partly filled d shell can absorb light far below this gap.", "Coordinates of k are in the reciprocal axes of the conventional cell.", "The remaining notes are on the crystal's structure and ground state.", "r²SCAN binds monovalent Cu in oxides too weakly against divalent Cu and the metal, by about 0.1 eV for each Cu atom in our test against measurement. So it makes Cu₂O unstable against CuO and Cu, though the real one is stable.", "r²SCAN+rVV10 can choose the wrong magnetic order, or give one to a crystal that really has none."], "caution": "The crystal's structure or ground state is in some doubt; see the notes after the results.", "values": {"band_gap_eV": 3.64, "gap_type": "direct", "valence_top_at": "zone-boundary point k = (0.5, 0.5, 0.5)", "conduction_bottom_at": "zone-boundary point k = (0.5, 0.5, 0.5)", "least_direct_gap_eV": 3.64, "sizes_of_the_largest_moments_within_atomic_spheres_μB": {"Cu": 0.74}}, "structure": {"cell": {"a": 7.794, "b": 9.056, "c": 9.088, "alpha": 72.28, "beta": 75.11, "gamma": 83.19}, "sites": [["Cu", "2i", 0.1413, 0.237, 0.0356], ["C", "2i", 0.018, 0.4744, 0.7771], ["C", "2i", 0.0428, 0.7569, 0.6431], ["C", "2i", 0.0571, 0.3829, 0.335], ["C", "2i", 0.0788, 0.6744, 0.1866], ["C", "2i", 0.1376, 0.9492, 0.693], ["C", "2i", 0.2152, 0.4315, 0.7173], ["C", "2i", 0.225, 0.9498, 0.5418], ["C", "2i", 0.2489, 0.354, 0.2622], ["C", "2i", 0.4848, 0.2947, 0.098], ["C", "2i", 0.4592, 0.6632, 0.7908], ["O", "2i", 0.045, 0.7853, 0.0682], ["O", "2i", 0.176, 0.6844, 0.2702], ["O", "2i", 0.2624, 0.0061, 0.0312], ["O", "2i", 0.2874, 0.3345, 0.8217], ["O", "2i", 0.29, 0.4876, 0.577], ["O", "2i", 0.4727, 0.9038, 0.2367], ["N", "2i", 0.0247, 0.8281, 0.7549], ["N", "2i", 0.1633, 0.8278, 0.5133], ["N", "2i", 0.3023, 0.3054, 0.133], ["N", "2i", 0.3908, 0.3742, 0.3113], ["H", "2i", 0.0049, 0.4986, 0.8906], ["H", "2i", 0.0434, 0.403, 0.4498], ["H", "2i", 0.1481, 0.0255, 0.7608], ["H", "2i", 0.2007, 0.7937, 0.4121], ["H", "2i", 0.1762, 0.9289, 0.0446], ["H", "2i", 0.326, 0.0212, 0.454], ["H", "2i", 0.3272, 0.9601, 0.1166], ["H", "2i", 0.3845, 0.4179, 0.4045], ["H", "2i", 0.3282, 0.6581, 0.7752], ["H", "2i", 0.4285, 0.0435, 0.8465], ["H", "2i", 0.4392, 0.7408, 1.0036], ["H", "2i", 0.4863, 0.2043, 0.751]], "relaxed_in": "r²SCAN+rVV10", "starting_structure": "a measured one from the Crystallography Open Database"}, "ground_state": {"method": "r²SCAN+rVV10", "program": "dft", "energy_above_hull_meV_per_atom": 160, "band_gap_eV": 1.95, "magnetic_order": "antiferromagnetic", "kind_of_order_is_decided_in_this_method": false}, "notes_on_the_results": {"notes": ["The conduction bands are as low at the zone-boundary point k = (0.5, 0, 0.5), to within 0.01 eV.", "The remaining notes are on the crystal's structure and ground state.", "Its volume ends 5% smaller than in the measured structure from which it began. The calculation leaves out thermal and zero-point expansion.", "The magnetic order is undecided, since the lowest states are too close to rank with confidence.", "The gap depends on the order: in r²SCAN+rVV10 and on the same k-points, another state, with a net moment of 1.0 μB per formula unit, has a gap that is 0.07 eV narrower."]}, "run_times": {"this_property": ["HSE06 single point with band energies (66 atoms, 12 k-points, bands at 6 k-points, spin-polarised): 2.5 min on 16 vCPUs (Intel Xeon)."]}}